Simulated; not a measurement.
{"material": "MgAl₂S₄ on antimonene", "family": "stacked monolayers of unlike semiconductors", "design": {"first": "antimonene", "second": "MgAl2S4"}, "what": "The band offsets of one monolayer on another. The barrier for an electron is the second sheet's conduction edge less the first's, and for a hole the first's valence edge less the second's. Where a sheet's two faces are of different elements, the one named last faces the other sheet. A polar sheet's free structure may be given either way up. No sheet's stability was tested. Structures are Cartesian, in Å.", "method": "Each free sheet is relaxed in r²SCAN+rVV10 within its structure type, after a rough relaxation in PBEsol. Its band edges against the vacuum are HSE06's, with r²SCAN's shift by spin–orbit coupling. A slightly strained common cell, relaxed in r²SCAN+rVV10, adds the dipole that joining makes. It stands for a twisted or incommensurate stack, on which the spacing and binding depend. The sheets' mixing of states and screening of each other are left out, as are excitons, and an alloy is one ordered cell. All is in VASP, without spin polarisation.", "check_against_measurements": {"summary": "No barrier for electrons was scored against a measurement in this family. Five between dichalcogenides of Mo, W or Pt were missed by 0.07 eV on average (Baranowski 2017, Li 2021, Catanzaro 2023, Zhao 2024, Zhang 2025). The one that was found for another sheet, from MoS₂ into BN, is converted from two measurements for holes that disagree (Xing 2020, Huberich 2026), and the calculation is 1.3 eV under their mean. The barrier for holes failed its check, mostly through doubtful measurements that it missed by up to 2.8 eV, as from WSe₂ into SnS₂ (Zribi 2019). It was 0.4 to 0.5 eV too small into BN from three dichalcogenides (Ulstrup 2019, Sushko 2020, Magorrian 2022), and 0.4 too large from MoSe₂ into PbI₂ (Xiao 2020). From WS₂ into GaS it is 0.97 eV, against 0.58 for stoichiometric GaS and 0.92 for a sulphur-poor film (Lu 2021). The least change below is a guess from those misses. No binding energy was checked.", "properties": {"barrier for electrons": {"bar": "unchecked", "least_change_taken_as_resolved": "0.6 eV"}}, "failed": {"barrier for holes": "an error in a change of 1.12 eV, against a bar of 0.35 and 1.07 for predicting no change, mostly through three doubtful measurements among nine"}}, "caution": "Some of these results are doubtful; see the notes after them.", "first": {"name": "antimonene", "formula": "Sb", "structure_type": "a buckled honeycomb", "edges_against_the_facing_vacuum_eV": {"r2SCAN": {"valence": -5.048, "conduction": -3.543}, "HSE06": {"valence": -5.178, "conduction": -3.441}, "HSE06_with_spin_orbit_shift": {"valence": -4.907, "conduction": -3.442}}, "edges_in_this_cell's_zone": ["Γ", "0.59 Å⁻¹ from Γ"], "gap_eV": 1.466, "least_direct_gap_eV": 1.919, "vacuum_rise_from_far_to_facing_side_eV": -0.0, "before_relaxing": {"symbols": ["Sb", "Sb"], "cell": [[4.292, 0.0, 0.0], [-2.146, 3.716981, 0.0], [0.0, 0.0, 15.506512]], "positions": [[0.0, 0.0, 7.0], [0.0, 2.477987, 8.506512]]}, "relaxed": {"symbols": ["Sb", "Sb"], "cell": [[4.071427, 0.0, 0.0], [-2.035714, 3.525959, 0.0], [0.0, 0.0, 15.631252]], "positions": [[0.0, 0.0, 7.0], [0.0, 2.35064, 8.631252]]}}, "second": {"name": "MgAl2S4", "formula": "MgAl2S4", "structure_type": "octahedra between two planes of tetrahedra", "edges_against_the_facing_vacuum_eV": {"r2SCAN": {"valence": -5.553, "conduction": -3.004}, "HSE06": {"valence": -5.929, "conduction": -2.881}, "HSE06_with_spin_orbit_shift": {"valence": -5.899, "conduction": -2.881}}, "edges_in_this_cell's_zone": ["Γ", "M"], "gap_eV": 3.018, "least_direct_gap_eV": 3.237, "vacuum_rise_from_far_to_facing_side_eV": -0.0, "before_relaxing": {"symbols": ["Mg", "S", "Al", "S", "Al", "S", "S"], "cell": [[3.715232, 0.0, 0.0], [-1.857616, 3.217485, 0.0], [0.0, 0.0, 23.038373]], "positions": [[0.0, 0.0, 11.519186], [-0.0, 2.14499, 10.138035], [-0.0, 2.14499, 7.967679], [1.857616, 1.072495, 12.900337], [1.857616, 1.072495, 15.070693], [0.0, 0.0, 7.0], [0.0, 0.0, 16.038372]]}, "relaxed": {"symbols": ["Mg", "S", "Al", "S", "Al", "S", "S"], "cell": [[3.6778, 0.0, 0.0], [-1.8389, 3.185068, 0.0], [0.0, 0.0, 22.991426]], "positions": [[0.0, 0.0, 11.495713], [-0.0, 2.123379, 10.111002], [-0.0, 2.123379, 7.956874], [1.8389, 1.061689, 12.880424], [1.8389, 1.061689, 15.034552], [0.0, 0.0, 7.0], [0.0, 0.0, 15.991426]]}}, "alignment": "type I, with both carriers lowest in antimonene", "barriers_from_first_into_second_eV": {"electron": 0.429, "hole": 1.123}, "stack": {"principal_strains": [[0.0218, 0.0218], [-0.0204, -0.0204]], "spacing_A": 3.772, "rigid_binding_meV_per_A2": 10.8, "rise_of_second_sheet_by_the_dipole_eV": -0.132, "before_relaxing": {"symbols": ["Sb", "Sb", "Sb", "Sb", "Sb", "Sb", "Mg", "S", "Al", "S", "Al", "S", "S", "Mg", "S", "Al", "S", "Al", "S", "S", "Mg", "S", "Al", "S", "Al", "S", "S", "Mg", "S", "Al", "S", "Al", "S", "S"], "cell": [[7.205359, 0.0, 0.0], [-3.602679, 6.240024, 0.0], [0.0, 0.0, 28.546678]], "positions": [[0.0, 4.160016, 7.0], [2.401787, 4.160016, 8.631252], [0.0, 0.0, 7.0], [2.401787, -0.0, 8.631252], [3.60268, 2.080008, 7.0], [-1.200892, 2.080008, 8.631252], [-1.491339, 3.290012, 17.050965], [0.31, 2.250008, 18.435676], [0.31, 2.250008, 20.589804], [5.714019, 1.210004, 15.666254], [5.714019, 1.210004, 13.512126], [-1.491339, 3.290012, 21.546678], [-1.491339, 3.290012, 12.555252], [2.11134, 3.290012, 17.050965], [3.91268, 2.250008, 18.435676], [3.91268, 2.250008, 20.589804], [2.11134, 1.210004, 15.666254], [2.11134, 1.210004, 13.512126], [2.11134, 3.290012, 21.546678], [2.11134, 3.290012, 12.555252], [0.31, 0.17, 17.050965], [-1.491339, 5.37002, 18.435676], [-1.491339, 5.37002, 20.589804], [3.91268, 4.330016, 15.666254], [3.91268, 4.330016, 13.512126], [0.31, 0.17, 21.546678], [0.31, 0.17, 12.555252], [3.912679, 0.17, 17.050965], [2.111341, 5.37002, 18.435676], [2.111341, 5.37002, 20.589804], [0.31, 4.330016, 15.666254], [0.31, 4.330016, 13.512126], [3.912679, 0.17, 21.546678], [3.912679, 0.17, 12.555252]]}, "relaxed": {"symbols": ["Sb", "Sb", "Sb", "Sb", "Sb", "Sb", "Mg", "S", "Al", "S", "Al", "S", "S", "Mg", "S", "Al", "S", "Al", "S", "S", "Mg", "S", "Al", "S", "Al", "S", "S", "Mg", "S", "Al", "S", "Al", "S", "S"], "cell": [[7.205359, 0.0, 0.0], [-3.602679, 6.240024, 0.0], [0.0, 0.0, 28.486261]], "positions": [[-0.007506, 4.155169, 7.033102], [2.406639, 4.172823, 8.617094], [0.001474, -0.001372, 7.0], [2.384009, -0.004876, 8.629282], [3.598726, 2.072751, 7.032216], [-1.198034, 2.058792, 8.624691], [-1.487386, 3.299655, 16.937203], [0.312026, 2.253369, 18.342556], [0.306721, 2.248735, 20.493218], [5.720775, 1.219286, 15.532374], [5.716681, 1.207292, 13.385411], [-1.493952, 3.288336, 21.486068], [-1.492402, 3.292414, 12.398781], [2.115215, 3.299531, 16.936697], [3.914541, 2.253623, 18.342291], [3.909373, 2.248807, 20.493313], [2.11745, 1.215172, 15.534681], [2.110347, 1.195276, 13.387903], [2.108743, 3.28848, 21.485972], [2.109728, 3.275606, 12.40763], [0.314167, 0.179598, 16.935839], [-1.489848, 5.374001, 18.343075], [-1.494762, 5.368822, 20.493471], [3.916042, 4.339642, 15.535642], [3.908783, 4.327137, 13.388907], [0.307331, 0.168486, 21.486261], [0.307664, 0.163171, 12.383691], [3.917, 0.179419, 16.937198], [2.113438, 5.373872, 18.342714], [2.108016, 5.368999, 20.493364], [0.314679, 4.339127, 15.537747], [0.309735, 4.32636, 13.390864], [3.910029, 0.168503, 21.486111], [3.919402, 0.164306, 12.393795]]}}, "notes_on_the_results": {"warnings": ["One barrier is too near zero for this method to settle the type of alignment."]}, "run_times": ["r²SCAN+rVV10 relaxation of a free sheet in VASP, on 8×8 k-points (2 atoms): 122 s on 16 vCPUs (AMD EPYC).", "r²SCAN and HSE06 bands of a free sheet in VASP, on 12×12 k-points, 2 runs (2 to 7 atoms): 105 to 626 s each on 16 vCPUs (AMD EPYC).", "r²SCAN bands of a free sheet with spin–orbit coupling in VASP, on 24×24 k-points, 2 runs (2 to 7 atoms): 168 to 370 s each on 16 vCPUs (AMD EPYC).", "r²SCAN+rVV10 relaxation of a free sheet in VASP, on 9×9 k-points (7 atoms): 466 s on 16 vCPUs (AMD EPYC).", "r²SCAN+rVV10 search for the stack's spacing in VASP, on 3×3 k-points (34 atoms): 546 s on 16 vCPUs (AMD EPYC).", "r²SCAN+rVV10 relaxation of the stack in VASP, on 3×3 k-points (34 atoms): 1,874 s on 16 vCPUs (Intel Xeon).", "r²SCAN+rVV10 energy and dipole of the stack in VASP, on 3×3 k-points (34 atoms): 359 s on 16 vCPUs (AMD EPYC).", "r²SCAN+rVV10 energy and dipole of the stack's lower sheet in VASP, on 3×3 k-points (6 atoms): 201 s on 16 vCPUs (AMD EPYC).", "r²SCAN+rVV10 energy and dipole of the stack's upper sheet in VASP, on 3×3 k-points (28 atoms): 391 s on 16 vCPUs (AMD EPYC)."]}